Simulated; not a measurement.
{"formula": "Sn2SeCl2", "space_group": "R-3m", "property": "Bader charges", "method": {"name": "r²SCAN+rVV10, with Bader's analysis of the density", "program": "our DFT code", "known_error": "In our tests on over 100 crystals, our DFT code's and VASP's mean charges of an element differed by 0.01 e in the median, and by about 0.3 e at most, in perchlorates, where our DFT code's match a calculation with all the electrons."}, "notes": ["A Bader charge is not an oxidation state: in a salt it's usually smaller, and in an alloy it also counts how the atoms share the space.", "Our own script averages the atoms' charges, and gives any maximum of the density on a bond between two like atoms of a non-metal or metalloid to those atoms.", "The values leave out spin–orbit coupling.", "The remaining notes are on the crystal's structure and ground state.", "The gap in r²SCAN+rVV10 is typically 20 to 30% too narrow, by our tests."], "values": {"mean_charges_e": {"Sn": 1.15, "Se": -0.97, "Cl": -0.66}, "mean_basin_volumes_Å3": {"Sn": 23.3, "Se": 31.2, "Cl": 32.1}}, "structure": {"cell": {"a": 4.228, "c": 27.593}, "sites": [["Sn", "6c", 0, 0, 0.3973], ["Se", "3a", 0, 0, 0], ["Cl", "6c", 0, 0, 0.2158]], "relaxed_in": "r²SCAN+rVV10", "starting_structure": "a calculated one from the Alexandria database"}, "ground_state": {"method": "r²SCAN+rVV10", "program": "our DFT code", "energy_above_hull_meV_per_atom": 97, "magnetic_order": "none"}, "run_times": {"this_property": ["Our DFT code, r²SCAN+rVV10 single point with Bader charges (5 atoms, 338 k-points): 18 s on 4 vCPUs (Intel Xeon)."]}}